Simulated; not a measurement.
{"material": "amorphous SiO₂/largely crystalline HfO₂ with an oxide layer of 75% Mo and 25% Ba", "family": "dipole layers between amorphous silica and largely crystalline hafnia", "design": {"dopant": "Mo", "codopant": "Ba", "share": 25}, "added_cations_1e14_per_cm2": {"Ba": 1.81, "Mo": 5.44}, "method": "Learned potentials made this structure. NEP89 quenched the two films, and PET-MAD relaxed them, and then, with every mass set to 25 u, melted the middle of the stack at 5000 K, held it at 3200 K for 4.5 ps, cooled it to 1400 K in 9 ps and then to 100 K, and relaxed it. r²SCAN at 500 eV (PAW, Γ point, dipole correction) then relaxed it for up to 12 steps, towards 0.12 eV/Å. Atoms tagged 0 stayed where the potentials put them, and those tagged 2 moved as one body. The undoped stacks' and crystalline oxides' values were calculated beforehand in the DFT code, with the same PAW files. A threshold shift is the vacuum step of a blank, which is the same stack with a layer of HfO₂, less this stack's.", "check_against_measurements": "This method missed its check: for six elements, differences between mean shifts were 0.32 V off, where 0.25 was allowed and predicting no change gives 0.44. That supports a large change's direction, and not its size. The other quantities are unchecked. No measured shift was compared for Ba. No measured shift was compared for Mo.", "limits": "There is no silicon channel, gate metal or fixed charge, and the layer was put at the interface by hand. The potentials have no explicit long-range electrostatics. PET-MAD's energies favour large dipoles more than r²SCAN's do, so it probably exaggerates differences between layers. The slab's free faces can set its gap. The melt's height is fixed by an assumed volume for each oxide, which the added thickness mostly repeats.", "note": "This is one small glass. Its step scatters from glass to glass by 0.6 to 1.2 V, depending on the layer, so only the mean of many is a prediction. A state's shares are as the DFT code divides it among the atoms, and another division would give other shares.", "zero_of_the_shifts": "The blank only adds HfO₂ to HfO₂, which should shift nothing, yet its vacuum step lies 0.26 ± 0.05 V from that of the stack with no layer, for an unknown cause. So the zero of these shifts is unsure by about that much, and those from the blank were mostly more negative than the measured ones.", "threshold_shift_of_all_cells_V": {"mean": -0.727, "standard_error": 0.089, "cells": 125, "mean_from_the_stack_with_no_layer": -0.458}, "r2SCAN": {"vacuum_step_hafnia_less_silica_eV": -0.819, "slab_gap_eV": 2.299, "highest_filled_state_shares": {"O": 0.95, "Si": 0.0, "Hf": 0.05, "Mo": 0.0, "Ba": 0.0}, "lowest_empty_state_shares": {"O": 0.37, "Si": 0.0, "Hf": 0.04, "Mo": 0.59, "Ba": 0.0}, "threshold_shift_V": -1.567, "largest_force_left_eV_per_angstrom": 0.098, "dopants": {"Ba": {"effective_coordination_number": 4.55, "oxygen_bond_angstrom": 2.646, "share_of_its_oxygens_on_Si": 0.55, "share_of_its_oxygens_on_Hf": 0.27}, "Mo": {"effective_coordination_number": 4.34, "oxygen_bond_angstrom": 1.813, "share_of_its_oxygens_on_Si": 0.17, "share_of_its_oxygens_on_Hf": 0.55}}, "Si_O_Si_bridges": 44, "oxygens_on_one_Si": 8, "O_O_bonds": 0}, "structure_from_the_learned_potentials": {"cell_angstrom": [10.5, 10.5, 31.0], "elements": "O Si Si Si O O O Si O O O Si Si O Si O Si Si Si O Si O O Si O O O Si Si O O O O O Si O O Si O O Si O O O O Si O O Si O O O O Si O Si O O O Si Si O O Si O O O O O O O O Hf O O Hf O O O O Hf O O Hf Hf O Hf O O O Hf O Hf O O O O O Hf O Hf O O O Hf O O Hf O O Hf Hf O O Hf O O O O Hf Hf O O O O Hf O Hf O O Hf O O O Hf O O O Hf O Hf O O Hf Mo Mo O O O Mo Mo Ba O O O O O O Ba O O O O O O Mo Mo O O O O O", "tags": "1110001111100100011011100101100111000101100000110010101100000111001000012121221112122112221111122121211122121111212222112211112222121122222211211111111111111111111111111111", "positions_angstrom": [[1.574, 0.943, 16.432], [3.814, 4.31, 11.711], [6.348, 7.436, 9.402], [1.159, 3.825, 6.216], [6.919, 7.622, 6.231], [6.469, 1.469, 6.453], [9.996, 4.2, 10.169], [8.759, 3.612, 11.067], [5.411, 7.811, 15.922], [7.715, 0.55, 11.4], [5.55, 8.635, 10.112], [8.874, 3.632, 6.541], [10.361, 4.846, 8.716], [2.672, 6.908, 17.039], [3.841, 4.795, 6.019], [1.033, 4.197, 7.802], [7.846, 0.888, 7.13], [7.124, 1.28, 10.065], [4.714, 10.009, 10.113], [4.77, 3.497, 5.62], [6.676, 5.615, 11.974], [10.1, 0.794, 10.5], [2.213, 0.516, 13.178], [8.081, 8.376, 7.115], [1.217, 0.791, 8.452], [8.029, 4.734, 11.951], [1.856, 8.238, 7.633], [2.725, 2.039, 13.765], [0.622, 10.39, 9.666], [8.982, 2.022, 6.834], [10.392, 9.069, 9.085], [5.354, 4.666, 12.205], [6.881, 6.66, 13.191], [3.149, 3.054, 12.486], [2.26, 1.358, 7.35], [3.602, 4.779, 7.618], [3.718, 9.927, 8.843], [9.228, 0.964, 11.837], [2.317, 4.683, 5.427], [7.601, 2.838, 10.189], [2.586, 5.632, 15.999], [7.567, 8.204, 8.674], [1.594, 2.268, 6.201], [10.159, 4.002, 5.589], [4.715, 6.122, 5.698], [6.066, 3.047, 6.503], [2.903, 5.675, 11.998], [5.553, 0.902, 10.021], [0.318, 7.854, 8.108], [0.245, 6.421, 8.882], [1.615, 9.837, 10.804], [8.157, 9.908, 6.574], [2.282, 8.328, 12.85], [4.162, 3.597, 8.561], [9.332, 2.544, 12.156], [2.886, 6.807, 13.17], [7.372, 3.883, 5.979], [3.384, 2.216, 8.162], [7.768, 0.681, 8.716], [3.17, 9.232, 7.466], [5.41, 7.195, 6.708], [3.937, 3.99, 10.114], [6.662, 6.36, 10.54], [2.52, 9.82, 12.13], [5.585, 6.609, 8.222], [2.811, 0.039, 6.573], [4.002, 10.011, 11.55], [9.612, 7.793, 6.988], [8.996, 4.578, 7.864], [4.389, 8.449, 6.776], [5.712, 3.369, 8.075], [5.506, 9.507, 13.715], [4.302, 0.07, 25.144], [9.688, 2.646, 16.587], [5.774, 0.071, 23.76], [0.54, 8.791, 20.383], [3.009, 8.827, 25.517], [8.294, 7.069, 23.565], [9.183, 2.351, 19.489], [1.981, 1.804, 21.723], [8.535, 0.043, 21.458], [8.297, 3.57, 23.566], [9.733, 1.614, 21.852], [4.302, 3.57, 25.147], [6.886, 5.323, 24.051], [2.386, 4.285, 19.79], [8.272, 3.37, 18.12], [5.769, 7.071, 23.757], [0.203, 1.82, 25.568], [0.202, 8.822, 25.57], [3.254, 0.12, 21.403], [9.759, 5.561, 21.388], [8.796, 3.531, 21.437], [7.21, 1.876, 21.659], [1.959, 5.34, 21.987], [3.048, 0.071, 23.559], [5.45, 8.819, 25.572], [1.988, 8.79, 21.911], [9.554, 3.57, 25.148], [9.696, 8.75, 21.846], [1.635, 5.325, 24.045], [1.846, 10.392, 19.932], [4.212, 6.582, 19.615], [4.683, 0.164, 19.865], [1.639, 1.822, 24.044], [0.518, 7.074, 23.754], [7.79, 8.631, 14.636], [6.889, 1.82, 24.052], [4.93, 3.521, 20.018], [7.752, 7.84, 17.416], [0.523, 1.576, 20.126], [4.685, 6.682, 17.588], [5.774, 3.571, 23.76], [7.202, 5.389, 21.946], [1.638, 8.823, 24.043], [0.523, 0.072, 23.754], [0.2, 5.322, 25.57], [5.447, 5.322, 25.573], [1.564, 6.992, 20.092], [3.437, 3.571, 21.494], [9.552, 7.071, 25.147], [8.3, 0.064, 23.567], [5.925, 5.316, 18.13], [1.636, 4.423, 16.484], [3.988, 1.834, 14.689], [8.404, 7.095, 21.452], [3.046, 3.573, 23.563], [9.556, 0.068, 25.146], [8.26, 5.323, 25.521], [8.263, 1.823, 25.522], [3.218, 6.935, 21.407], [3.006, 5.327, 25.516], [4.466, 1.787, 21.705], [1.462, 2.671, 14.583], [6.887, 8.821, 24.05], [3.042, 7.08, 23.561], [0.521, 3.573, 23.755], [3.01, 1.824, 25.516], [4.299, 7.073, 25.145], [5.45, 1.82, 25.573], [5.876, 5.323, 20.187], [7.682, 4.266, 19.85], [8.26, 8.82, 25.523], [5.901, 1.77, 20.068], [5.918, 7.966, 14.236], [0.866, 5.163, 20.16], [8.442, 5.214, 17.154], [10.353, 7.405, 16.752], [6.791, 7.278, 20.108], [0.976, 2.58, 16.536], [8.592, 10.234, 14.715], [1.692, 9.031, 15.772], [4.488, 5.331, 21.787], [4.502, 8.712, 21.327], [10.439, 5.219, 18.695], [9.855, 10.374, 19.887], [9.451, 7.529, 19.551], [2.128, 6.294, 14.524], [5.665, 3.144, 15.69], [4.42, 7.086, 13.541], [7.111, 10.342, 19.856], [9.592, 0.062, 13.136], [0.29, 3.542, 20.88], [1.184, 2.478, 18.358], [9.749, 10.11, 15.961], [5.883, 8.983, 20.075], [9.068, 6.831, 17.759], [7.124, 8.91, 21.908], [6.634, 2.284, 18.162], [4.157, 5.228, 16.043], [7.502, 1.007, 15.06], [5.328, 8.593, 18.464]]}, "structure_after_r2SCAN": {"cell_angstrom": [10.5, 10.5, 31.0], "elements": "O Si Si Si O O O Si O O O Si Si O Si O Si Si Si O Si O O Si O O O Si Si O O O O O Si O O Si O O Si O O O O Si O O Si O O O O Si O Si O O O Si Si O O Si O O O O O O O O Hf O O Hf O O O O Hf O O Hf Hf O Hf O O O Hf O Hf O O O O O Hf O Hf O O O Hf O O Hf O O Hf Hf O O Hf O O O O Hf Hf O O O O Hf O Hf O O Hf O O O Hf O O O Hf O Hf O O Hf Mo Mo O O O Mo Mo Ba O O O O O O Ba O O O O O O Mo Mo O O O O O", "tags": "1110001111100100011011100101100111000101100000110010101100000111001000012121221112122112221111122121211122121111212222112211112222121122222211211111111111111111111111111111", "positions_angstrom": [[2.111, 1.03, 16.357], [3.984, 4.362, 11.688], [6.356, 7.431, 9.395], [1.159, 3.825, 6.216], [6.919, 7.622, 6.231], [6.469, 1.469, 6.453], [10.057, 4.153, 10.151], [8.821, 3.59, 11.06], [5.675, 8.204, 15.721], [7.759, 0.54, 11.385], [5.551, 8.626, 10.094], [8.874, 3.632, 6.541], [10.361, 4.846, 8.716], [3.346, 6.965, 17.03], [3.841, 4.795, 6.019], [1.033, 4.197, 7.802], [7.846, 0.888, 7.13], [7.149, 1.282, 10.071], [4.744, 10.012, 10.089], [4.77, 3.497, 5.62], [6.822, 5.65, 11.958], [10.112, 0.833, 10.451], [2.355, 0.556, 13.15], [8.081, 8.376, 7.115], [1.217, 0.791, 8.452], [8.16, 4.764, 11.918], [1.856, 8.238, 7.633], [2.999, 2.051, 13.668], [0.627, 10.392, 9.658], [8.982, 2.022, 6.834], [10.392, 9.069, 9.085], [5.51, 4.702, 12.2], [7.11, 6.702, 13.149], [3.35, 3.064, 12.392], [2.26, 1.358, 7.35], [3.602, 4.779, 7.618], [3.718, 9.927, 8.843], [9.27, 0.957, 11.808], [2.317, 4.683, 5.427], [7.634, 2.838, 10.203], [3.302, 5.735, 15.943], [7.567, 8.204, 8.674], [1.594, 2.268, 6.201], [10.159, 4.002, 5.589], [4.715, 6.122, 5.698], [6.066, 3.047, 6.503], [3.121, 5.747, 11.984], [5.577, 0.908, 10.006], [0.318, 7.854, 8.108], [0.245, 6.421, 8.882], [1.626, 9.865, 10.803], [8.157, 9.908, 6.574], [2.37, 8.357, 12.817], [4.162, 3.597, 8.561], [9.364, 2.529, 12.167], [3.189, 6.932, 13.1], [7.372, 3.883, 5.979], [3.384, 2.216, 8.162], [7.768, 0.681, 8.716], [3.17, 9.232, 7.466], [5.41, 7.195, 6.708], [4.025, 4.048, 10.094], [6.732, 6.374, 10.522], [2.571, 9.846, 12.096], [5.585, 6.609, 8.222], [2.811, 0.039, 6.573], [4.051, 10.023, 11.528], [9.612, 7.793, 6.988], [8.996, 4.578, 7.864], [4.389, 8.449, 6.776], [5.712, 3.369, 8.075], [6.102, 9.692, 13.376], [5.158, 0.302, 24.993], [10.292, 2.784, 16.525], [6.631, 0.303, 23.608], [1.34, 9.019, 20.243], [3.866, 9.059, 25.365], [9.151, 7.301, 23.414], [9.905, 2.587, 19.392], [2.804, 2.048, 21.559], [9.347, 0.284, 21.308], [9.154, 3.802, 23.415], [10.548, 1.839, 21.724], [5.158, 3.802, 24.996], [7.743, 5.555, 23.899], [3.2, 4.493, 19.62], [8.961, 3.558, 17.993], [6.626, 7.303, 23.606], [1.059, 2.052, 25.416], [1.059, 9.053, 25.418], [4.065, 0.344, 21.247], [10.574, 5.796, 21.21], [9.593, 3.776, 21.279], [8.024, 2.101, 21.549], [2.781, 5.55, 21.824], [3.905, 0.303, 23.407], [6.306, 9.051, 25.421], [2.819, 9.024, 21.753], [10.41, 3.802, 24.996], [10.518, 8.975, 21.7], [2.492, 5.556, 23.894], [2.642, 10.622, 19.792], [4.978, 6.832, 19.479], [5.474, 0.387, 19.716], [2.496, 2.054, 23.892], [1.374, 7.305, 23.603], [8.16, 8.578, 14.587], [7.746, 2.052, 23.901], [5.734, 3.748, 19.899], [8.492, 8.04, 17.228], [1.305, 1.799, 20.007], [5.392, 6.918, 17.461], [6.63, 3.803, 23.609], [8.025, 5.622, 21.796], [2.495, 9.055, 23.891], [1.38, 0.304, 23.602], [1.057, 5.554, 25.418], [6.304, 5.554, 25.422], [2.342, 7.216, 19.965], [4.248, 3.807, 21.347], [10.408, 7.303, 24.995], [9.156, 0.296, 23.415], [6.655, 5.566, 17.967], [2.506, 4.4, 16.351], [4.29, 1.809, 14.544], [9.224, 7.314, 21.301], [3.903, 3.805, 23.412], [10.413, 0.3, 24.995], [9.117, 5.555, 25.369], [9.119, 2.055, 25.37], [4.012, 7.169, 21.266], [3.863, 5.558, 25.365], [5.28, 2.008, 21.578], [1.778, 2.746, 14.485], [7.744, 9.053, 23.899], [3.899, 7.312, 23.409], [1.378, 3.805, 23.603], [3.867, 2.055, 25.364], [5.155, 7.304, 24.994], [6.307, 2.052, 25.421], [6.661, 5.555, 20.036], [8.453, 4.521, 19.7], [9.117, 9.052, 25.372], [6.69, 1.976, 19.982], [6.265, 8.164, 14.046], [1.679, 5.372, 19.989], [9.198, 5.406, 17.072], [11.073, 7.537, 16.561], [7.608, 7.491, 19.964], [1.572, 2.681, 16.436], [8.968, 10.185, 14.724], [2.371, 9.144, 15.68], [5.3, 5.577, 21.638], [5.33, 8.941, 21.179], [11.28, 5.471, 18.516], [10.646, 10.601, 19.738], [10.227, 7.77, 19.378], [2.676, 6.403, 14.544], [5.958, 3.043, 15.79], [4.701, 7.441, 13.265], [7.899, 10.579, 19.712], [9.746, 0.039, 13.046], [1.081, 3.771, 20.727], [1.885, 2.66, 18.244], [10.281, 10.088, 15.803], [6.704, 9.192, 19.936], [9.805, 7.034, 17.618], [7.947, 9.136, 21.743], [7.318, 2.484, 18.05], [4.901, 5.453, 15.856], [7.903, 0.942, 15.196], [6.152, 8.786, 18.325]]}, "run_times": ["melt and quench of 2 cells with the learned potential PET-MAD, 64 runs (172 atoms): 2,215 to 5,011 s each on 4 vCPUs (AMD EPYC, Intel Xeon).", "r²SCAN relaxation, 128 runs (172 atoms): 112 to 2,247 s each on 16 vCPUs (AMD EPYC, Intel Xeon).", "HSE06 single point, 4 runs (172 atoms): 556 to 752 s each on 16 vCPUs (AMD EPYC, Intel Xeon)."]}